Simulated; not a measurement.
{"fragment": "HF", "formula": "HF", "covered_by": "F*, 21 in the cell, or 16.9 a nm²", "face": "tetragonal MoSi₂(112)", "about": "Part of a network of reactions for the thermal atomic layer deposition of MoSi2 on itself. The slab was cut from the crystal at rev-vdW-DF2's lattice (a = 3.215, c = 7.867 Å), and is 8.3 Å thick, with its lowest 57% of atoms held and Si outermost. In rev-vdW-DF2 it had the lowest surface energy of 19 endings of 9 low-index faces that aren't polar, each in its smallest cell, at chemical potentials midway between those of the film's equilibria with its two neighbouring solids. In rev-vdW-DF2's tests of this slab with Cl, CO and an adatom, a finer k-mesh than the energies' moved an energy of adsorption by up to 0.02 eV (1.8%), a wider cell (where the site was the same) by 0.03 eV (2.3%), and more held layers by 0.09 eV (7.4%), where the percentages are of those energies' mean size. Its outer atoms shift off their symmetric places, in patterns that lie within 0.02 eV a cell of one another. The film is taken to be this form of the crystal, though it may grow in another, or be amorphous.", "method": "Plane-wave PAW DFT in our DFT code. rev-vdW-DF2 made the structures and vibrations, from starts that learned potentials proposed, and r²SCAN+rVV10, optB88-vdW and RPBE are single points on those structures. optB88-vdW is close kin to rev-vdW-DF2, so their agreement shows little. RPBE has no dispersion, so it binds large fragments too weakly, to the slab and to each other. A star marks what is adsorbed. Energies are electronic, with no zero-point energy unless they say so. PET-MAD ran with D3 dispersion. The slab is Mo24Si60, with its lowest 48 atoms held, in a cell of 1.24 nm² by 25 Å, with a dipole correction. Its k-mesh is 2×2 shifted for structures and 3×3 for energies, which are extrapolated from a Gaussian smearing of 0.2 eV. Each energy had a search for lower electronic states. rev-vdW-DF2's also tested for a magnet, and the other methods have spin only where it found one. In a bond or a structure the slab's atoms are marked (s) and the layer's (l), and z is from the slab's highest atom under the layer alone. Atoms count as bonded within 1.22 times the sum of their covalent radii plus 0.1 Å, and hollows of different stacking aren't told apart. Wavenumbers are with the slab held still, so by the reduced mass the stretch of a bond to one of its atoms is too low, by up to about half where that atom is much the lighter. The layer is held still too, so the stretch of a heavy atom's bond to one of its light atoms can be several times too low. The layer's copies are spectators, and whatever the equation names is added to them. Every structure has that same count, which stay whole on the slab but are arranged anew, and its energy is taken against the layer alone, as its own search arranged it, which needn't be the lowest way. What is added can squeeze the spectators into the rest of a small cell, which can cost more than on a wide face at this coverage. Only a metal atom that is added, bare or in a complex, may bond to spectators, and not if one of its ligands is their like. Any other bond to one counts as another species, and so as another step. Whether such a layer would form, or last at a process's temperature, isn't tested here.", "the_layer_alone_in_rev-vdW-DF2": {"copies_by_their_bonds": {"F to 1 Si": 11, "F to 2 Si": 6, "F to 1 Mo and 1 Si": 4}, "it_rebuilds_the_face": "It moves atoms of the slab by up to about 1.4 Å."}, "known_errors": ["Against 9 binding energies of H, O and small molecules on Ru, Rh and Ir, derived from measurements, the mean absolute error was 0.33 eV (29% of the mean size) in rev-vdW-DF2, 0.49 (43%) in r²SCAN+rVV10, 0.33 (29%) in optB88-vdW and 0.29 (25%) in RPBE. In rev-vdW-DF2, all of them were too strong. RPBE's error is mostly that of NH₃ and two alkanes, which it binds too weakly or not at all. In rev-vdW-DF2, 7 differences between them of over 0.2 eV (0.61 on average) were 25% off, and 100% had the right sign. So rev-vdW-DF2 missed our pass mark (0.2 eV and 25%, with differences under 50% off and 85% right in sign). Trends between faces are barely tested. No measured case had a halogen, a precursor or a large ligand, or was on Mo or a compound.", "That check is of clean faces. Among spectators only two values were checked, water's binding among O on Ru and CO's barrier to burning among O on Rh (with 0.44 of a layer, against the measured 0.5), and the mean absolute error was 0.18 eV (20% of the mean size) in rev-vdW-DF2, 0.33 (37%) in r²SCAN+rVV10, 0.18 (21%) in optB88-vdW and 0.27 (30%) in RPBE. These are too few for a pass.", "A lower arrangement may exist. A fragment that is no step's reactant has seldom had such a start.", "Of 161 random states and tops on covered faces, a search twice as long from another seed found one lower by over 0.1 eV for 29 (18%), by 1.12 eV at most, and only a higher one for 25. It found one for 1 of the 2 that had none.", "In 14 random cases with no spin in the narrower cells, VASP's r²SCAN+rVV10 gave the saddles' heights over their two ends within 0.008 eV of this program's on average (1.0% of their mean size), and 0.04 eV at worst."], "search": "The learned potential PET-MAD relaxed 124 starts, and then 96 changes to the lowest. Some were set aside, as one of the slab's atoms left its site (27 starts); a spectator rose out of contact with the slab (4 starts); it bonded to a spectator (3 starts); it broke up (2 starts). Another learned potential relaxed the lowest again. DFT relaxed 5 of the proposed structures.", "reaction": "HF(g) → HF*", "its_energy_eV": {"covered": {"rev-vdW-DF2": -0.24, "r²SCAN+rVV10": -0.31, "optB88-vdW": -0.29, "RPBE": 0.0, "range": "0.31 eV, 148% of their mean size (0.07 eV without RPBE)", "signs": "too near zero to tell"}, "clean": {"rev-vdW-DF2": -0.26, "r²SCAN+rVV10": -0.3, "optB88-vdW": -0.28, "RPBE": -0.09}}, "rise_from_the_clean_face_eV": {"rev-vdW-DF2": 0.02, "r²SCAN+rVV10": 0.0, "optB88-vdW": -0.01, "RPBE": 0.1, "range": "0.11 eV, of values near zero (0.03 eV without RPBE)", "signs": "too near zero to tell"}, "in_rev-vdW-DF2": {"bonded": "it lies clear of the slab", "bonded_on_the_clean_face": "no bond to the slab", "bonds_to_the_slab_Å": "none, and the nearest contact is 3.33 Å", "own_bonds_Å": {"F1–H2": 0.94}, "bader_charge_e": -0.0, "bader_charges_e": {"F1": -0.71, "H2": 0.71}, "work_function_eV": {"the_layer_alone": 6.63, "with_it": 6.65}, "wavenumbers_cm-1": "54 79 100 358 377 3827", "to_the_nearest_spectators_Å": ["H2–F(l) 2.01", "F1–F(l) 2.80", "F1–F(l) 2.82"], "structure_Å": "F1 0.00 0.00 2.04; H2 0.92 0.16 2.03; F(l) 2.53 0.66 0.93; F(l) 0.40 2.05 0.18; F(l) 0.09 -1.73 -0.19"}, "notes_on_the_results": {"doubts": ["HF*, with the layer, moves an atom of the slab by about 1.36 Å, so it doesn't simply lie on the face as that was cut."]}, "run_times": ["a search for a fragment's layers with the learned potential PET-MAD (113 atoms): 2,383 s on 16 vCPUs (AMD EPYC).", "anneals by molecular dynamics, and relaxations with a learned potential, and not DFT (105 atoms): 128 s on one shared H100.", "relaxations with a learned potential, and not DFT, 2 runs (105 to 107 atoms): 2 s each on one shared H100.", "rev-vdW-DF2 relaxation of a slab in our DFT code, 9 runs (105 to 107 atoms): 60 to 344 s each on 16 vCPUs (AMD EPYC, Intel Xeon).", "rev-vdW-DF2 single point on a slab in our DFT code, with a search for lower electronic states, 3 runs (105 to 107 atoms): 41 to 250 s each on 16 vCPUs (AMD EPYC).", "a search for a fragment's poses with the learned potential PET-MAD (86 atoms): 146 s on 16 vCPUs (AMD EPYC).", "a search for a fragment's poses among spectators with the learned potential PET-MAD (107 atoms): 970 s on 16 vCPUs (Intel Xeon).", "r²SCAN+rVV10 single point on a slab in our DFT code, with a search for lower electronic states, 2 runs (105 to 107 atoms): 104 to 192 s each on 16 vCPUs (AMD EPYC, Intel Xeon).", "optB88-vdW single point on a slab in our DFT code, with a search for lower electronic states, 2 runs (105 to 107 atoms): 36 to 48 s each on 16 vCPUs (AMD EPYC).", "RPBE single point on a slab in our DFT code, with a search for lower electronic states, 2 runs (105 to 107 atoms): 29 to 52 s each on 16 vCPUs (AMD EPYC).", "rev-vdW-DF2 force constants of an adsorbate by finite differences in our DFT code (107 atoms): 131 s on 16 vCPUs (AMD EPYC)."]}